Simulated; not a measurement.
{"formula": "Nb2PtSe6", "space_group": "C2/m", "property": "magnetic ground state among collinear orders", "method": {"name": "r²SCAN+rVV10", "program": "dft", "known_error": "On metals with no moment on V to Ni or in an f shell in our tests, it told rightly whether a magnet has a net moment or is an antiferromagnet in 4 of 7, gave moments to 7 of 18 that have no magnetic order, and made weak magnets' moments several times too large. Its competing phases and elements may have used any of our builds. Put on one zero, their energies agreed within 0.13 meV per atom in nine of ten, but about one magnetic run in fifty ended in another state."}, "notes": ["The moments are spins alone, and a site's is that within a sphere whose radius is about 0.4 of its atom's shortest bond.", "The values with spin–orbit coupling rest on a further run, with no atom moved and the spins started along c. All the others leave it out."], "caution": "Some of these results are doubtful; see the notes after them.", "structure": {"cell": {"a": 13.442, "b": 3.565, "c": 8.681, "beta": 105.68}, "sites": [["Pt", "2a", 0, 0, 0], ["Nb", "4i", 0.3165, 0, 0.6427], ["Se", "4i", 0.0337, 0, 0.3], ["Se", "4i", 0.3206, 0, 0.3471], ["Se", "4i", 0.3642, 0, 0.9622]], "relaxed_in": "r²SCAN+rVV10", "starting_structure": "a calculated one from the Alexandria database"}, "values": {"magnetic_order": "antiferromagnetic", "kind_of_order_is_decided_in_this_method": true, "net_moment_μB_per_formula_unit": 0.0, "site_moments_μB": {"Nb": [0.24, -0.24]}, "with_spin_orbit": {"sizes_of_spin_moments_μB": {"Nb": 0.25}}, "without_it_on_the_same_k_points": {"sizes_of_spin_moments_μB": {"Nb": 0.25}}, "list_of_orders": [{"order": "the ground state's order (spins opposed in half of the Nb–Nb pairs at 3.18 Å, none at 6.08 Å and none at 6.80 Å)", "energy_meV_per_magnetic_atom": -7.3}, {"order": "spins opposed in half of the Nb–Nb pairs at 3.18 Å, all at 6.08 Å and none at 6.80 Å", "energy_meV_per_magnetic_atom": -6.6}, {"order": "spins opposed in half of the Nb–Nb pairs at 3.18 Å, none at 6.08 Å and all at 6.80 Å", "energy_meV_per_magnetic_atom": -1.3}, {"order": "spins opposed in half of the Nb–Nb pairs at 3.18 Å, all at 6.08 Å and all at 6.80 Å", "energy_meV_per_magnetic_atom": -1.2}, {"order": "parallel spins", "energy_meV_per_magnetic_atom": 0}]}, "ground_state": {"method": "r²SCAN+rVV10", "program": "dft", "energy_above_hull_meV_per_atom": 78}, "notes_on_the_results": {"notes": ["By their coarse meshes of k-points, the list's energies can be several meV off.", "Another structure of this formula, one from OQMD in space group C2/m too but with its atoms arranged differently, lies 72 meV per atom below the crystal.", "Spins are opposed in half of the Nb–Nb pairs at 3.18 Å and in all at 3.56 Å. The spins form (110) layers 1.3 to 2.2 Å apart, two up and two down. DFT often gives a metal weak moments that the real one lacks, so this one's may not be real.", "This is the lowest state found from 13 collinear starts. The list's distances and energies, per Nb, are from rougher runs with fewer k-points, on the structure relaxed from parallel spins. With the two compared states relaxed and with the full k-points, this state lies 10.8 meV per Nb below parallel spins. The list leaves out further states, from +2.9 up.", "In its magnetic order, a distortion shifts atoms by up to 0.02 Å, which is averaged out in the structure that is given."]}}